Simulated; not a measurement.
{"formula": "BiIn3Te2", "space_group": "I4/mmm", "property": "relaxed structure and formation energy", "method": {"name": "r²SCAN+rVV10", "program": "dft", "known_error": "On compounds with a large volume per atom in our tests, it missed measured formation enthalpies by 0.06 eV per atom and volumes by 1.7% on average. Its competing phases and elements may have used any of our builds. Put on one zero, their energies agreed within 0.13 meV per atom in nine of ten, but about one magnetic run in fifty ended in another state."}, "notes": ["A learned potential took the relaxation's first steps, and DFT finished it. No distortion of lower symmetry was looked for, except any that an order of spins or orbitals brings, so the crystal may be unstable against one.", "The values with spin–orbit coupling rest on a further run, with no atom moved. All the others leave it out.", "The hull is built from a list of measured and predicted phases of these elements, in the same method. Most of those were relaxed by a learned potential and then loosely by DFT, which in a few left the potential's cell as it was.", "Without spin–orbit coupling, which lowers free atoms of Tl, Pb, Bi and Po, the cohesive energy is too high.", "The states at the Fermi level are averaged over about 0.1 eV.", "A label such as In1 counts that element's sites, in the structure's order.", "The formation energy is relative to rhombohedral Bi, fcc In and trigonal Te.", "Our list of phases has no other structure of this formula, so none was compared."], "structure": {"cell": {"a": 4.398, "c": 18.487}, "sites": [["Bi", "2a", 0, 0, 0], ["In", "2b", 0, 0, 0.5], ["In", "4e", 0, 0, 0.1661], ["Te", "4e", 0, 0, 0.3294]], "relaxed_in": "r²SCAN+rVV10", "before_relaxation": {"source": "a calculated one from the Alexandria database", "space_group": "I4/mmm", "cell": {"a": 4.435, "c": 18.961}, "sites": [["Bi", "2a", 0, 0, 0], ["In", "2b", 0, 0, 0.5], ["In", "4e", 0, 0, 0.1668], ["Te", "4e", 0, 0, 0.3303]]}}, "values": {"formation_energy_eV_per_atom": -0.276, "energy_above_hull_meV_per_atom": 30, "cohesive_energy_eV_per_atom": 2.86, "band_gap_eV": 0.0, "states_at_fermi_level_per_eV_per_atom": 0.33, "unenhanced_sommerfeld_coefficient_mJ_per_K2_per_mol_of_atoms": 0.79, "density_g_per_cm3": 7.51, "volume_Å3_per_atom": 29.79, "magnetic_order": "none", "formation_energy_with_spin_orbit_eV_per_atom": -0.273, "band_gap_with_spin_orbit_eV": 0.0, "states_at_fermi_level_with_spin_orbit_per_eV_per_atom": 0.34, "dimensions_of_bonding": 3, "is_polar": false, "nearest_neighbours_Å": {"In–Te": 3.02, "Bi–In": 3.07}, "neighbours": {"Bi": "6 In (2 at 3.07 and 4 at 3.11 Å) [octahedron]", "In1": "4 Bi at 3.11 Å and 2 Te at 3.15 Å", "In2": "5 Te (1 at 3.02 and 4 at 3.11 Å) and 1 Bi at 3.07 Å", "Te": "6 In (1 at 3.02, 4 at 3.11 and 1 at 3.15 Å) [TeIn₆ octahedron]"}, "lowest_mixture_of_other_formulas": [{"formula": "InTe", "space_group": "R3m", "share_of_atoms": 0.667, "formation_energy_eV_per_atom": -0.439, "structure_is_by_analogy": true}, {"formula": "InBi", "space_group": "F-43m", "share_of_atoms": 0.333, "formation_energy_eV_per_atom": -0.04, "structure_is_from": "the Materials Project"}], "energy_above_that_mixture_meV_per_atom": 30}, "notes_on_the_results": {"notes": ["Through its 2 Te, In1 shares corners with 10 In (In–Te–In 88 to 180°). Through its 5 Te, In2 shares edges with 8 In, and corners with 9 In (In–Te–In 88 to 180°). That count leaves out Bi.", "The InBi in the mixture lies 13 meV per atom below a measured form, which is in space group P4/nmm (COD 9008957).", "No moments survive from a start with parallel spins."]}, "run_times": {"relaxation_and_ground_state": ["The learned potential PET-MAD, first guess at the structure, which DFT may not use (6 atoms): 13 s on 4 vCPUs (Intel Xeon).", "r²SCAN+rVV10 single point, 4 runs (6 atoms): from 7 s (75 k-points, spin-polarised) to 12 s (512 k-points) on 4 vCPUs (AMD EPYC), summing to 38 s.", "r²SCAN+rVV10 relaxation (6 atoms, 243 k-points, 5 steps): 15 s on 4 vCPUs (AMD EPYC).", "r²SCAN+rVV10 relaxation (6 atoms, 512 k-points, 4 steps): 9 s on 16 vCPUs (AMD EPYC).", "r²SCAN+rVV10 single point with band energies (6 atoms, 243 k-points, bands at 127 k-points): 7 s on 16 vCPUs (AMD EPYC).", "r²SCAN+rVV10 single point with density of states (6 atoms, 147 k-points, 1,176-point k-mesh for the density of states): 13 s on 4 vCPUs (AMD EPYC).", "r²SCAN+rVV10+SOC single point with density of states (6 atoms, 147 k-points, 1,176-point k-mesh for the density of states): 15 s on 16 vCPUs (AMD EPYC).", "Together these used 14 vCPU-minutes."]}}